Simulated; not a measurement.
{"formula": "Ti6Ga2C", "space_group": "Fm-3m", "property": "surface energy and work function", "of": {"face": "(1 1 0)", "terminations": ["4 Ti, with Ti2Ga2C at 1.44 Å beneath it as cut", "Ti2Ga2C, with 4 Ti at 1.44 Å beneath it as cut"]}, "method": {"name": "r²SCAN on a slab", "program": "dft", "known_error": "In our r²SCAN tests on four faces of Fe and Ni, work functions were 0.25 to 1.0 eV too low, and Fe's mean surface energy matched measurement; other magnets' are untested."}, "notes": ["The slab was started in the crystal's magnetic order, and no other was tried at the face.", "The surface stress is rough: in our test on one face of a metal, it went from 0.8 to 1.9 N/m with the mesh and the thickness.", "The slab's two sides differ, so its energy and stress are their means, and any pair of numbers is in the order of the terminations.", "The slab is bare and stoichiometric. A learned potential (PET-OMat) chose its cut and starting positions, from which r²SCAN relaxed it, with its middle held. A reconstruction may have been missed, and no other thickness was tried."], "caution": "The crystal's structure or ground state is in some doubt; see the notes after the results.", "values": {"mean_surface_energy_J_per_m2": 2.3, "work_function_eV": [3.55, 3.85], "mean_tensile_surface_stress_averaged_over_directions_N_per_m": 1.9, "outer_atoms_move_out_from_slab_middle_A": [{"Ti": -0.05}, {"Ti": 0.04, "Ga": -0.17, "C": -0.02}]}, "structure": {"cell": {"a": 8.174}, "sites": [["Ti", "24e", 0.2546, 0, 0], ["Ga", "8c", 0.25, 0.25, 0.25], ["C", "4a", 0, 0, 0]], "relaxed_in": "r²SCAN", "starting_structure": "a calculated one from the Alexandria database", "slab": {"atoms": 36, "thickness_A": 11.6, "surface_cell": {"a": 5.78, "b": 8.17, "gamma": 90.0}}}, "ground_state": {"method": "r²SCAN", "program": "dft", "energy_above_hull_meV_per_atom": 65, "magnetic_order": "ferromagnetic"}, "notes_on_the_results": {"notes": ["The cut breaks 25.4 Ti–Ga (2.89 Å), 25.4 Ti–Ti (2.84 to 2.94 Å) and 4.2 Ti–C (2.08 Å) bonds per nm², for the two new faces together.", "Another cut of this face gives 2.2 J/m².", "The remaining notes are on the crystal's structure and ground state.", "DFT often gives a metal weak moments that the real one lacks, so this one's may not be real."]}, "run_times": {"this_property": ["The learned potential PET-OMat, first guess at the structure, which DFT may not use (9 atoms): 15 s on 4 vCPUs (AMD EPYC).", "The learned potential PET-OMat, screening and relaxations of candidate slabs, 3 runs (at most 96 atoms): from 30 s (1 face) to 86 s (7 faces) on 16 vCPUs (AMD EPYC), summing to 2.8 min.", "r²SCAN relaxation in a fixed cell, 4 runs (spin-polarised, cell with vacuum): from 47 s (27 atoms, 49 k-points, 4 steps) to 2.5 min (36 atoms, 35 k-points, 6 steps) on 16 vCPUs, summing to 6.5 min.", "r²SCAN single point, 6 runs (spin-polarised): from 30 s (9 atoms, 1,600 k-points) to 5.0 min (36 atoms, 70 k-points, cell with vacuum) on 16 vCPUs, summing to 13 min.", "r²SCAN single point (9 atoms, 1,400 k-points, spin-polarised): 3.6 min on 4 vCPUs (Intel Xeon).", "Together these used 6.3 vCPU-hours.", "These runs were for 4 cuts of its faces together."]}}